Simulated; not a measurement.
{"material": "A free film of non-polar orthorhombic (Pbcn) Hf0.5Zr0.5O2 with (011) faces, 7 layers of cations thick, at its crystal's own lattice, bare", "series": ["A free film of non-polar orthorhombic (Pbcn) Hf0.5Zr0.5O2 with (011) faces, at its crystal's own lattice, bare. What changes is the thickness.", "A free film of Hf0.5Zr0.5O2 with faces that come from the fluorite cube's {110}, 7 layers of cations thick, at its crystal's own lattice, bare. What changes is the phase and its face.", "A free film of a compound in the phase non-polar orthorhombic (Pbcn) with (011) faces, 7 layers of cations thick, at its crystal's own lattice, bare. What changes is the compound."], "method": "Plane-wave PAW DFT in VASP 6.6.1, with static nuclei and a 600 eV cutoff, on a neutral periodic film of Hf7Zr7O28 with 14 Å of vacuum and a dipole correction. It was cut from the crystal's r²SCAN+rVV10 structure (indexed on a cell of 4.949, 5.694 and 5.209 Å at 90.0°, 90.0° and 90.0°), with a face of 4.949 × 7.717 Å at 90.0°. Hf and Zr fill alternate planes, which cross the film. Energies are on a 2×1 k-mesh that is shifted off Γ. Levels are on a 2×2 one with Γ, which can miss a band's edge, and so are HSE06's energies, as differences from r²SCAN+rVV10's. One-shot HSE06 is HSE06's energy and levels on r²SCAN+rVV10's orbitals, without self-consistency. There is no vibrational energy, substrate or electrode. The learned potential PET-MAD, with an electrostatic term of ours, relaxed 948 arrangements of a face on 2 cuts between the layers of cations, with the inside held, and then 22 whole films. It also relaxed 11 starts made from the forms that like films take at another thickness or strain, in a smaller cell or in a like compound, or from its own with Hf and Zr exchanged. With steps from PET-MAD, r²SCAN+rVV10 relaxed 1 structure. No larger cell was searched, and no other phase unless this film or a like one fell into it. Every atom was free, with no symmetry. The other functionals' values are single points on that structure and on its crystal's. By our own marks, a film keeps its phase if at most a twentieth of its middle layers' bonds break, as few are new, and as vectors they lie within 0.35 Å of the crystal's on average. A bond that moves by over 1.2 Å counts as broken.", "known_errors": ["r²SCAN+rVV10's bare surface energies, as means over Wulff shapes, against 17 measured on oxides, nearly all by calorimetry on powders: 28% off on average (our mark is 25%), and 7 are too large in size; the changes between them are 79% off (mark 50%), and 37 of 49 go the right way. This missed our marks. The measurements disagree too: monoclinic ZrO2 has 3.45 J/m² by its heat of solution (Radha et al., 2009), and 1.93 by that of adsorbing water (Drazin and Castro, 2015).", "r²SCAN+rVV10's shifts of the outer atoms, against 18 from diffraction on TiO2, Al2O3, MgO and ZnO: 64% off on average (our mark is 40%), and 12 are too large in size; 16 of 18 have the right sign. This missed our marks.", "The crystals' ionisation energies in HSE06, one-shot or self-consistent, against 9 from photoemission on oxides and GaN: 7% off on average (our mark is 10%), and 3 are too large in size; the changes between them are 71% off (mark 50%), and 24 of 27 go the right way. This missed our marks.", "A search with twice the effort, from another seed, found a lower form, by over 0.02 J/m², in 0 of 40 bare films that keep their phase. The largest gain was 0.00 J/m², or 0% of their mean surface energy.", "The records give the forms so found, but a film with no such start may have missed as much.", "In PBEsol, Quantum ESPRESSO's energies for each area differ from VASP's by 1.1% on average, in 82 of our bare films.", "On average over the 306 of our bare Hf0.5Zr0.5O2 films that had both, one-shot HSE06 differs from self-consistent HSE06 by 0.2% in the energy for each area, +0.05 eV (+0.6%) in the ionisation energy and +0.13 eV (+2.4%) in the gap."], "thickness_at_the_crystal's_density_nm": 1.35, "r²SCAN+rVV10_phase": "Of the 54 bonds that its middle has as cut, it has broken 0, and it has made 2 new. As vectors they lie 0.16 Å from the crystal's. The coordination there is 5.8. So it keeps its phase.", "energies": {"about": "The film's energy over that of its crystal, for the area of its two faces, so it's their mean.", "surface_energy_J_per_m2": {"r²SCAN+rVV10": 1.933, "r²SCAN": 1.724, "PBEsol": 1.574, "LDA": 1.761, "one-shot HSE06": 1.594, "HSE06": 1.59, "spread_as_percent_of_the_main_value": 19}, "the_compound's_usual_phase": "monoclinic (P2₁/c)", "the_film's_energy_over_that_phase's_crystal_meV_per_cation": {"r²SCAN+rVV10": 790.3, "r²SCAN": 694.7, "PBEsol": 682.3, "LDA": 794.2, "one-shot HSE06": 625.0, "HSE06": 625.6}, "its_own_crystal's_part_of_that_meV_per_cation": {"r²SCAN+rVV10": 131.9, "r²SCAN": 107.4, "PBEsol": 146.2, "LDA": 194.4, "one-shot HSE06": 82.2, "HSE06": 84.1}}, "r²SCAN+rVV10_stress": {"about": "The film's stress beyond its crystal's, as the mean of its two faces. It's positive where a face would shrink, and x is along the cell's first axis.", "surface_stress_N_per_m": {"xx": -2.47, "yy": -0.82, "xy": -0.15}}, "levels_eV": {"the_top's_vacuum_over_the_bottom's": {"r²SCAN+rVV10": 0.25, "r²SCAN": 0.25, "PBEsol": 0.24, "LDA": 0.24, "HSE06": 0.26}, "about_the_edges": "Against the vacuum beside each face. The film's own edges are its last filled and first empty levels, wherever in the film they lie. The crystal's edges are those of the bulk, placed by the mean potential at the middle layers' cations, so they leave out surface states and confinement.", "the_film's_own_edges": {"r²SCAN+rVV10": {"top": {"ionisation_energy": 7.41, "electron_affinity": 2.91}, "bottom": {"ionisation_energy": 7.16, "electron_affinity": 2.66}, "gap": 4.5}, "one-shot HSE06": {"top": {"ionisation_energy": 8.17, "electron_affinity": 2.45}, "bottom": {"ionisation_energy": 7.93, "electron_affinity": 2.2}, "gap": 5.73}, "HSE06": {"top": {"ionisation_energy": 8.15, "electron_affinity": 2.55}, "bottom": {"ionisation_energy": 7.89, "electron_affinity": 2.29}, "gap": 5.6}}, "the_crystal's_edges": {"r²SCAN+rVV10": {"top": {"ionisation_energy": 7.94, "electron_affinity": 2.74}, "bottom": {"ionisation_energy": 7.69, "electron_affinity": 2.5}, "gap": 5.19}, "one-shot HSE06": {"top": {"ionisation_energy": 8.69, "electron_affinity": 2.28}, "bottom": {"ionisation_energy": 8.45, "electron_affinity": 2.04}, "gap": 6.41}, "HSE06": {"top": {"ionisation_energy": 8.71, "electron_affinity": 2.41}, "bottom": {"ionisation_energy": 8.45, "electron_affinity": 2.15}, "gap": 6.31}}}, "r²SCAN+rVV10_structure": {"about": "Coordinations are Hoppe's effective ones, with their weighted bond lengths. An anion's charge is Bader's, with its hydrogens'. A face's anions are those down to 1.2 Å under its outer layer of cations. As cut, each layer has cations at more than one height, and the spacings are between the layers' mean heights, not between single planes.", "space_group_within_0.05_A": "P1", "its_cut_leaves_two_like_faces": true, "the_crystal": {"coordination": 5.8, "bond_A": 2.089, "bader_charge_e": 2.68, "anions": ["8 O on 3 cations at 2.10 Å, -1.34 e"]}, "layers_of_cations_from_the_top": {"coordination": [4.5, 5.6, 5.9, 5.8, 5.9, 5.6, 4.5], "bond_A": [2.015, 2.066, 2.092, 2.084, 2.093, 2.07, 2.023], "bader_charge_e": [2.57, 2.65, 2.68, 2.67, 2.67, 2.65, 2.57]}, "spacings_between_them_A": [1.569, 1.953, 1.953, 1.953, 1.93, 1.576], "their_changes_from_the_crystal's_percent": [-18.4, 1.7, 1.6, 1.6, 0.5, -18.0], "each_face's_anions_and_any_foreign_ones_inside": {"top": ["3 O on 2 cations at 1.98 Å, -1.25 e", "2 O on 3 cations at 2.07 Å, -1.32 e"], "bottom": ["3 O on 2 cations at 1.98 Å, -1.25 e", "2 O on 3 cations at 2.07 Å, -1.32 e"]}, "cell_A": [[4.949, 0.0, 0.0], [0.0, 7.717, 0.0], [0.0, 0.0, 27.0]], "fractional_positions": {"O": "0.8748 0.5709 0.7411; 0.2715 0.1789 0.7199; 0.7387 0.9733 0.7099; 0.2808 0.5791 0.6846; 0.7167 0.3258 0.6613; 0.2180 0.8991 0.6470; 0.7848 0.7012 0.6386; 0.2298 0.2992 0.6230; 0.7548 0.0553 0.5947; 0.2690 0.6307 0.5713; 0.7158 0.4426 0.5620; 0.2226 0.0210 0.5463; 0.7240 0.7808 0.5256; 0.2185 0.3544 0.5049; 0.7771 0.1767 0.4940; 0.2736 0.7529 0.4721; 0.7795 0.5114 0.4516; 0.2892 0.0898 0.4370; 0.7348 0.9009 0.4277; 0.2477 0.4778 0.4034; 0.7697 0.2308 0.3737; 0.1983 0.8314 0.3599; 0.7738 0.6323 0.3528; 0.2823 0.2069 0.3374; 0.7086 0.9532 0.3124; 0.2739 0.5633 0.2899; 0.7403 0.3574 0.2796; 0.1226 0.9614 0.2589", "Zr": "0.0419 0.3740 0.7030; 0.4951 0.0871 0.6627; 0.9997 0.8298 0.5805; 0.4870 0.5502 0.5037; 0.0142 0.2830 0.4361; 0.4984 0.0068 0.3734; 0.0133 0.7518 0.2954", "Hf": "0.9775 0.7738 0.7006; 0.4972 0.5149 0.6246; 0.9849 0.2451 0.5621; 0.5114 0.9789 0.4943; 0.9993 0.6995 0.4172; 0.5082 0.4401 0.3369; 0.9523 0.1564 0.2981"}}, "run_times": ["a crystal's r²SCAN+rVV10 relaxation in VASP, with steps from PET-MAD, 5 runs (12 to 24 atoms): 246 to 776 s each on 16 vCPUs (AMD EPYC, Intel Xeon).", "a search of the faces with the learned potential PET-MAD, 2 runs (42 atoms): 233 to 445 s each on 16 vCPUs (Intel Xeon).", "a film's r²SCAN+rVV10 relaxation in VASP, with steps from PET-MAD (42 atoms): 437 s on 16 vCPUs (AMD EPYC).", "relaxations with the learned potential PET-MAD, 2 runs (42 atoms): 40 s each on 8 vCPUs (Intel Xeon).", "a film's single points in VASP, in r²SCAN+rVV10, r²SCAN, PBEsol and the LDA, with Bader's charges by critic2 (42 atoms): 580 s on 16 vCPUs (AMD EPYC).", "a film's one-shot HSE06 single point in VASP, after one in r²SCAN+rVV10 (42 atoms): 795 s on 16 vCPUs (AMD EPYC).", "a film's HSE06 single point in VASP, after one in r²SCAN+rVV10 (42 atoms): 4,013 s on 32 vCPUs (AMD EPYC).", "a crystal's single points in VASP, in r²SCAN+rVV10, r²SCAN, PBEsol and the LDA, with Bader's charges by critic2 (12 atoms): 188 s on 8 vCPUs (AMD EPYC).", "a crystal's one-shot HSE06 single point in VASP, after one in r²SCAN+rVV10, 3 runs (12 atoms): 189 to 210 s each on 8 vCPUs (AMD EPYC).", "a crystal's HSE06 single point in VASP, after one in r²SCAN+rVV10 (12 atoms): 634 s on 16 vCPUs (Intel Xeon).", "a crystal's single points in VASP, in r²SCAN+rVV10, r²SCAN, PBEsol and the LDA, with Bader's charges by critic2, 2 runs (12 atoms): 199 to 322 s each on 16 vCPUs (AMD EPYC, Intel Xeon).", "a crystal's HSE06 single point in VASP, after one in r²SCAN+rVV10, 2 runs (12 atoms): 631 to 929 s each on 32 vCPUs (AMD EPYC, Intel Xeon)."]}